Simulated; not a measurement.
{"material": "rutile TiO₂ with 2 Bi for Ti and 1 O vacancy in 8 formula units, in the lowest arrangement found, stress-free", "wanted": "its energy against competing phases", "series": ["rutile TiO₂ with 2 M for Ti and 1 O vacancy in 8 formula units, in the lowest arrangement found, stress-free: M changes", "rutile TiO₂ with n times 2 Bi for Ti and 1 O vacancy, in the lowest arrangement found, stress-free: the share changes"], "method": "Plane-wave PAW DFT in VASP 6.6.1 (a patched build, r10 and r13), at 0 K and without spin, in a neutral periodic cell, Ti₆Bi₂O₁₅. It has a cutoff of 600 eV, mostly the GW potentials, a correction for Pulay stress, and 16 k-points, moved a quarter of a step off Γ. The learned potential PET-MAD relaxed all 16 distinct arrangements of the added and missing atoms. It then searched for distortions from 190 shaken starts, and PBEsol relaxed its lowest 2 minima and went on from the lowest. The arrangements had two searches, of which the second and longer favoured symmetric ones, and replaced the first only if PBEsol put it 3 meV per formula unit lower. As the cell repeats, its added Bi atoms form endless rows of sites under 4.7 Å apart. Each functional relaxed the atoms and the lattice itself, and went on downhill wherever a vibration at Γ was unstable, alone or with a strain, whose stiffness was taken from the learned potential. So only distortions with this cell's period were tried. Each other phase has its own search and relaxations, in a cell and on a k-mesh of its own. The α-PbO₂-type and brookite cells had no test of their vibrations in DFT. For the brookite cell, each functional relaxed PBEsol's lowest form and at least one other, which PBEsol put within 20 meV per formula unit of its lowest, or within 5 meV for each 1% less volume, and which was over 2% denser or the first search's lowest. Each kept its own lowest that was still that phase. In r²SCAN+rVV10 and the LDA the kept form came from a start that PBEsol had put higher. The other functionals then relaxed each such form too, and took it if it was lower and still that phase. Since the functionals then had different forms of the α-PbO₂-type cell, r²SCAN+rVV10, PBEsol and the LDA each relaxed another functional's form too. That gave no minimum of this phase over 0.5 meV per formula unit below the one that each functional already had, which may be such a form itself. HSE06's energies are for the r²SCAN+rVV10 structures, as PBEsol's on a fine k-mesh plus the hybrid's change from it on a coarse one. For the brookite cell it has the lower of two: on the form that r²SCAN+rVV10 kept, and on that functional's relaxation of the one that PBEsol had chosen.", "definitions": "A formula unit is that of the undoped host, TiO₂, with its share of any added or missing atoms. Energies have no zero-point or thermal part, and no surfaces. A cell's framework is the bonds of the cations on Ti's sites, up to 1.3 times each one's mean length. The cell counts as its phase while it keeps most of the ideal framework's bonds, gains few others, and keeps roughly its shape, so it may be tilted, distorted, or rebuilt around a dopant. Coordinations are Hoppe's effective ones.", "known_errors": ["Against measurements, where the first method is judged by marks that were set beforehand.", "The enthalpy from undoped rutile to anatase, brookite and α-PbO₂-type TiO₂, in r²SCAN+rVV10, PBEsol, the LDA and HSE06: 3 changes are off by 169%, 287%, 240% and 305% of their mean size (mark 50%); the sign is right in 0, 0, 0 and 0 of 3 (mark 100%). That misses.", "Every method here puts undoped anatase, brookite and α-PbO₂-type TiO₂ below rutile, though all three are measured to lie above it.", "In four cases, finer k-meshes moved these energies by up to 1.5 meV per formula unit (6% of that difference), and HSE06's by up to 4 meV (1% of that one).", "A doped cell is one arrangement, and not an average over them. So the arrangement, and the cell's shape, can decide the sign of a change, and of a trend with the share.", "The learned potential slightly favours polar forms. Of the first 135 cells that were searched again from another seed, two ended lower, by 1 and 4 meV per formula unit. "], "doubts": ["Some of these results are doubtful; see the notes after them."], "the anatase phase's energy over the rutile one's, in meV per formula unit": {"r²SCAN+rVV10": -90.7, "PBEsol": -115.0, "LDA": -106.0, "HSE06": -159.0, "methods_agree_on_the_sign": "yes"}, "the α-PbO₂-type phase's energy over the rutile one's, in meV per formula unit": {"r²SCAN+rVV10": -117.0, "PBEsol": -100.8, "LDA": -126.1, "HSE06": -88.4, "methods_agree_on_the_sign": "yes"}, "the brookite phase's energy over the rutile one's, in meV per formula unit": {"r²SCAN+rVV10": -114.5, "PBEsol": -92.0, "LDA": -124.1, "HSE06": -84.3, "methods_agree_on_the_sign": "yes"}, "changes": {"from": "rutile TiO₂, stress-free", "the anatase phase's energy over the rutile one's, in meV per formula unit": {"r²SCAN+rVV10": -86.4, "PBEsol": -52.2, "LDA": -71.4, "HSE06": -67.7, "methods_agree_on_the_sign": "yes"}, "the α-PbO₂-type phase's energy over the rutile one's, in meV per formula unit": {"r²SCAN+rVV10": -90.4, "PBEsol": -78.4, "LDA": -97.6, "HSE06": -82.2, "methods_agree_on_the_sign": "yes"}, "the brookite phase's energy over the rutile one's, in meV per formula unit": {"r²SCAN+rVV10": -98.8, "PBEsol": -50.7, "LDA": -92.7, "HSE06": -43.5, "methods_agree_on_the_sign": "yes"}}, "each_phase_in_r²SCAN+rVV10": {"rutile": {"space_group": "Cm", "a_b_c_A": [4.808, 4.808, 3.056], "volume_per_formula_unit_A3": 35.18, "mean_bond_A_and_coordination": {"Ti": [1.912, 4.9], "Bi": [2.264, 5.2]}, "framework's_bonds": {"ideal": 45, "lost": 2, "new": 0}, "largest_shift_from_an_ideal_site_A": 0.6, "HSE06_gap_eV": 3.26}, "anatase": {"space_group": "P-1", "a_b_c_A": [3.88, 3.739, 10.418], "volume_per_formula_unit_A3": 37.65, "mean_bond_A_and_coordination": {"Bi": [2.232, 4.7], "Ti": [1.924, 5.4]}, "framework's_bonds": {"ideal": 45, "lost": 1, "new": 0}, "largest_shift_from_an_ideal_site_A": 1.24, "HSE06_gap_eV": 3.68}, "α-PbO₂-type": {"space_group": "P1", "a_b_c_A": [4.743, 5.546, 5.157], "volume_per_formula_unit_A3": 33.85, "mean_bond_A_and_coordination": {"Ti": [1.914, 5.0], "Bi": [2.35, 6.3]}, "framework's_bonds": {"ideal": 45, "lost": 1, "new": 3}, "largest_shift_from_an_ideal_site_A": 0.84, "HSE06_gap_eV": 3.64}, "brookite": {"space_group": "P-1", "a_b_c_A": [9.715, 5.44, 5.117], "volume_per_formula_unit_A3": 33.29, "mean_bond_A_and_coordination": {"Ti": [1.952, 5.7], "Bi": [2.234, 4.4]}, "framework's_bonds": {"ideal": 45, "lost": 0, "new": 3}, "largest_shift_from_an_ideal_site_A": 1.24, "HSE06_gap_eV": 3.29}}, "notes_on_the_results": {"doubts": ["From some starts the learned potential relaxed the anatase cell into another structure, which it put about 68 meV per formula unit lower, so that cell is probably only metastable.", "The α-PbO₂-type cell ends in another form in the LDA than in r²SCAN+rVV10 and PBEsol, so their values are for different structures, in which some distances differ by about 0.6 Å or more, even at one volume.", "From some starts the learned potential relaxed the α-PbO₂-type cell into another structure, which it put about 36 meV per formula unit lower, so that cell is probably only metastable.", "The α-PbO₂-type cell is partly rebuilt, since in r²SCAN+rVV10 and PBEsol its framework has 3 bonds that the ideal phase lacks.", "The α-PbO₂-type cell is partly rebuilt, since in the LDA its framework has 4 bonds that the ideal phase lacks.", "The brookite cell ends in another form in PBEsol than in r²SCAN+rVV10 and the LDA, so their values are for different structures, in which some distances differ by about 1.4 Å or more, even at one volume.", "The brookite cell is partly rebuilt, since in r²SCAN+rVV10 and the LDA its framework has 3 bonds that the ideal phase lacks.", "The brookite cell is partly rebuilt, since in PBEsol its framework has 5 bonds that the ideal phase lacks.", "HSE06's energy for the brookite cell isn't for the form that r²SCAN+rVV10 kept, but for another of that functional's relaxed forms, which HSE06 puts 5 meV per formula unit lower."]}, "run_times": ["a search with the learned potential PET-MAD, 4 runs (23 atoms): 125 to 163 s each on 16 vCPUs (AMD EPYC, Intel Xeon).", "a search with the learned potential PET-MAD, 4 runs (23 atoms): 127 to 214 s each on 32 vCPUs (AMD EPYC, Intel Xeon).", "PBEsol relaxation in VASP, 20 runs (23 atoms): 66 to 522 s each on 16 vCPUs (AMD EPYC, Intel Xeon).", "PBEsol forces on displaced atoms in VASP, 9 runs (23 atoms): 1,398 to 2,149 s each on 16 vCPUs (AMD EPYC).", "r²SCAN+rVV10 relaxation in VASP, 9 runs (23 atoms): 362 to 1,762 s each on 16 vCPUs (AMD EPYC, Intel Xeon).", "PBEsol permittivity and Born charges by perturbation theory in VASP, 3 runs (23 atoms): 914 to 1,907 s each on 16 vCPUs (AMD EPYC).", "r²SCAN+rVV10 forces on displaced atoms in VASP, 10 runs (23 atoms): 572 to 1,530 s each on 16 vCPUs (AMD EPYC, Intel Xeon).", "LDA relaxation in VASP, 7 runs (23 atoms): 96 to 592 s each on 16 vCPUs (AMD EPYC, Intel Xeon).", "LDA forces on displaced atoms in VASP, 6 runs (23 atoms): 283 to 948 s each on 16 vCPUs (AMD EPYC).", "r²SCAN+rVV10 relaxation under constant forces in VASP, 2 runs (23 atoms): 1,521 to 1,543 s each on 16 vCPUs (AMD EPYC).", "r²SCAN+rVV10 levels on a fine mesh in VASP (23 atoms): 530 s on 16 vCPUs (AMD EPYC).", "PBEsol relaxation under constant forces in VASP, 2 runs (23 atoms): 312 to 382 s each on 16 vCPUs (AMD EPYC).", "PBEsol levels on a fine mesh in VASP, 6 runs (23 atoms): 182 to 423 s each on 16 vCPUs (AMD EPYC, Intel Xeon).", "LDA permittivity and Born charges by perturbation theory in VASP (23 atoms): 2,146 s on 16 vCPUs (Intel Xeon).", "LDA relaxation under constant forces in VASP, 2 runs (23 atoms): 185 to 186 s each on 16 vCPUs (Intel Xeon).", "LDA levels on a fine mesh in VASP (23 atoms): 310 s on 16 vCPUs (AMD EPYC).", "HSE06 single point in VASP, 5 runs (23 atoms): 491 to 813 s each on 32 vCPUs (AMD EPYC, Intel Xeon).", "dielectric-dependent hybrid single point in VASP (23 atoms): 502 s on 32 vCPUs (AMD EPYC).", "a relaxation with the learned potential PET-MAD, 2 runs (23 atoms): 53 to 55 s each on 8 vCPUs (AMD EPYC)."]}